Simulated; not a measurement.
{"formula": "BaSrMgSi2O7", "space_group": "P2_1", "property": "spin–orbit splittings at the band edges", "method": {"name": "r²SCAN with spin–orbit coupling", "program": "dft", "known_error": "In our tests on 11 semiconductors with no atom heavier than tellurium, r²SCAN's split-off energies were typically 5% under the measured ones (in Carrier and Wei, arXiv:cond-mat/0403409), while its gaps are usually too narrow, and its spin splittings have had only one test against measurement (Sakano et al., arXiv:1205.3005)."}, "notes": ["The bands, and so the gap, were made self-consistent with spin–orbit coupling, with no atom moved.", "Coordinates of k are in the reciprocal axes of the conventional cell.", "The remaining notes are on the crystal's structure and ground state.", "The gap in r²SCAN is typically 20 to 30% too narrow, by our tests."], "values": {"r²SCAN_gap_without_the_coupling_eV": 5.24, "r²SCAN_gap_with_the_coupling_eV": 5.24, "valence_top_at": "zone-boundary point k = (0.5, 0, −0.5)", "conduction_bottom_at": "Γ", "valence_spin_splitting_meV": 0, "valence_spin_splitting_coefficient_α_eV_Å": "under 0.05", "conduction_spin_splitting_meV": 0, "conduction_spin_splitting_coefficient_α_eV_Å": "under 0.05"}, "structure": {"cell": {"a": 5.275, "b": 8.122, "c": 8.126, "beta": 90.91}, "sites": [["Ba", "2a", 0.0131, 0, 0.0881], ["Sr", "2a", 0.0042, 0.6662, 0.4162], ["Mg", "2a", 0.4979, 0.8335, 0.747], ["Si", "2a", 0.4446, 0.4708, 0.6016], ["Si", "2a", 0.4562, 0.1952, 0.8767], ["O", "2a", 0.2397, 0.6911, 0.1273], ["O", "2a", 0.2513, 0.9727, 0.4045], ["O", "2a", 0.2953, 0.4111, 0.4347], ["O", "2a", 0.3109, 0.0274, 0.8189], ["O", "2a", 0.3122, 0.642, 0.6613], ["O", "2a", 0.3357, 0.2551, 0.0503], ["O", "2a", 0.3492, 0.3333, 0.7404]], "relaxed_in": "r²SCAN", "starting_structure": "a calculated one from the Materials Project"}, "ground_state": {"method": "r²SCAN", "program": "dft", "energy_above_hull_meV_per_atom": 1, "magnetic_order": "none"}, "notes_on_the_results": {"notes": ["Without the coupling, neither edge is a threefold level that lies clear of the other bands, so no split-off energy is given.", "Spins at the valence edge: the band's two branches lie within 1 meV of each other. Near the zone-boundary point k = (0.5, 0, −0.5) they have no splitting that is linear in k, or one with a coefficient under 0.05 eV Å. The fit gives about 0.031, which is too small to be resolved here.", "Spins at the conduction edge: the band's two branches lie within 1 meV of each other. Near Γ they have no splitting that is linear in k, or one with a coefficient under 0.05 eV Å. The fit gives about 0.007, which is too small to be resolved here."]}, "run_times": {"this_property": ["r²SCAN+SOC single point with band energies (24 atoms, 24 k-points, with a search for the band edges over many further k-points): 1.8 min on 16 vCPUs (AMD EPYC)."]}}